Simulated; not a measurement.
{"formula": "Cu2ZnGeS4", "space_group": "I-4", "property": "point defect", "of": {"defect": "Mg on Cu's site", "site": ["Cu", "2c", 0, 0.5, 0.25]}, "method": {"name": "r²SCAN supercell at one k-point, searched from several starting structures in PBEsol, corrected for its size, and set against HSE06's band edges", "program": "VASP 6.6.1, with our DFT code for the band edges and the permittivity, and pydefect 0.10.1 for the correction", "known_error": "Twenty donors' levels were 0.15 eV from measured ones on average, but the seven deeper than 0.1 eV were 0.4 off and the worst 1.4; formation energies were 0.5 eV off for Schottky and Frenkel pairs, nearly all in halides, and a like calculation of neutral oxygen vacancies was 0.8 eV off."}, "notes": ["Charges from +1 to −1 were calculated, in a supercell of 48 atoms whose images lie 9.9 Å apart. There, at one mean-value k-point, away from Γ, VASP relaxed nine defect structures with PBEsol, and then, with r²SCAN, the best at each charge that the defect held. A relaxation stops, often at its first step in the second functional, once it is predicted to gain under 4 meV more in the first or 8 meV in the second, and that gain is counted. One that runs out of steps may have up to 50 meV left. The size correction (after Kumagai and Oba) uses a static permittivity of 10.3 to 10.7 by axis. Of two sites it is on the one that is lowest at a charge of +1, by 0.09 eV in PBEsol. Its other charges were started only there, and on another site its levels may differ.", "Only the nearest neighbours are listed, so longer bonds may be left out.", "The remaining notes are on the crystal's structure and ground state.", "r²SCAN puts Cu's and Ag's filled d levels too high, so such a compound's gap is typically 0.6 to 1.1 eV too narrow, and can close."], "caution": "Some of these results are doubtful; see the notes after them.", "structure": {"cell": {"a": 5.308, "c": 10.526}, "sites": [["Cu", "2a", 0, 0, 0], ["Cu", "2c", 0, 0.5, 0.25], ["Zn", "2b", 0, 0, 0.5], ["Ge", "2d", 0, 0.5, 0.75], ["S", "8g", 0.2423, 0.2501, 0.8729]], "relaxed_in": "r²SCAN", "starting_structure": "a calculated one from the Materials Cloud three-dimensional crystals database, as copied in the data set Massive Atomic Diversity"}, "values": {"host_band_gap_eV": 1.9, "stable_charges": [1, 0], "further_charges_may_be_stable": true, "transition_levels": [{"charges": "+1/0", "above_valence_band_eV": null, "below_conduction_band_eV": null}], "formation_energy_with_fermi_level_at_valence_band_top_eV": {"+1": -0.17, "0": null}, "formation_energy_with_fermi_level_in_mid_gap_eV": 0.78, "growth_for_these_energies": {"favours_the_defect": "most", "chemical_potentials_from_elements_at_0_K_eV": {"Mg": -2.62, "Cu": -0.18}, "in_equilibrium_with": ["elemental Ge", "solid ZnS from the Materials Project", "solid MgS from the Materials Project", "solid Mg₂GeS₄ from the Materials Project"]}}, "ground_state": {"method": "r²SCAN", "program": "our DFT code", "energy_above_hull_meV_per_atom": 0, "magnetic_order": "none"}, "notes_on_the_results": {"notes": ["Aligned by the mean electrostatic potential, HSE06's valence-band top lies 0.68 eV below r²SCAN's, and its conduction-band bottom 0.18 eV above r²SCAN's, whose gap is 1.04 eV with the supercell's settings. Unless it is said below, a deep level stays put while those edges move, so its depth changes by that edge's shift.", "The level (+1/0) isn't settled: at a charge of 0, the search for a trapped electron found only one that has at most a quarter of its orbital on any one atom, and whose depth this method can't give. It isn't known whether the defect can turn negative.", "At a charge of +1, it has 4 S at 2.42 Å, where Cu had 4 S at 2.30 Å.", "At a charge of −1 the extra electrons spread widely from each of the search's usual starting structures that settled in PBEsol, whose conduction band lies too low. So four distorted starting structures were relaxed again at a k-point where that band lies 0.31 eV higher. None gave a settled structure with those electrons localised in the gap. A DX centre isn't ruled out.", "These further numbers aren't settled. At a charge of 0 the search for a trapped electron found one that is bound by 0.16 eV, but only 22% of it lies on its leading atom. The distortion that traps the electron costs 0.38 eV, so that its light would peak at 1.37 eV.", "These numbers aren't settled, and are only for information. With the Fermi level at the valence-band top, the formation energy came out at 1.71 eV or less at a charge of 0. A bound isn't a run's energy, but that of the next charge with a weakly bound carrier added.", "With the Fermi level less than 0.17 eV above the valence-band top its energy is below zero, so it would form until it had pushed the Fermi level back."]}, "run_times": {"this_property": ["Our DFT code, r²SCAN single point (8 atoms, 75 k-points): 6 s on 4 vCPUs (AMD EPYC).", "Our DFT code, HSE06 single point with band energies (8 atoms, 5×5×5 k-mesh, bands at 1 k-point): 59 s on 16 vCPUs (AMD EPYC).", "Our DFT code, r²SCAN single point with band energies (8 atoms, 128 k-points, bands at 4 k-points): 8 s on 4 vCPUs (AMD EPYC).", "Our DFT code, r²SCAN DFPT Γ-point phonons, permittivity and Born charges with their ground state (8 atoms, 144 k-points, 9×9×9 k-mesh for the density and further k-points of its own for the field's response): 57 s on 16 vCPUs (AMD EPYC).", "pydefect, finite-size charge corrections, 11 runs: 2 to 3 s each on 4 vCPUs, summing to 25 s.", "Its runs, timed or not, include those on the perfect crystal, and any on an element, but not those behind its hull of competing phases."]}}